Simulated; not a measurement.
{"formula": "CsRbCdGe", "space_group": "Amm2", "property": "orbital make-up of the electronic states", "method": {"name": "r²SCAN, with Löwdin's projections of the states", "program": "our DFT code", "known_error": "In our tests on 61 crystals, our DFT code and VASP agreed within 0.05 eV on a centre and 1 point on a share nine times in ten, but another choice of orbitals often changes a share by 10 to 60% of itself, and typically moves a centre by 0.1 eV, or by 0.3 for an early metal's d and 0.7 for a metal's p."}, "notes": ["Our DFT code projects the states on free atoms' orbitals, made orthogonal by Löwdin's method, and our own script averages over energy, so counts and shares are approximate.", "A shell's centre is the mean energy of the middle 80% of its filled states, over all its element's atoms, and its marks are the means around their 10% and 90% points. Its count includes its share of the bonds, so a formally empty shell has one too.", "In our tests against measurement (in arXiv:1505.05245 and arXiv:2007.11150), r²SCAN put the d states of Zn and Cd 1.6 to 3.2 eV too high.", "Energies are from the valence-band top, and states are counted down to −17 eV. A shell may have gaps between its marks, so its centre is a mean and needn't be a level. Weight in a distant band can pull a mark far out, and the centre too.", "The shares of the highest filled and the lowest empty state are means over any states that are degenerate with them. Those within 0.3 eV can differ, since a flatter band nearby can outweigh that state.", "The empty d shell of Cs isn't projected on, so the other atoms' shares take in part of that weight.", "These states are calculated without spin–orbit coupling, which would split Cs 5p and Rb 4p."], "caution": "Some of these results are doubtful; see the notes after them.", "structure": {"cell": {"a": 6.636, "b": 11.4, "c": 8.389}, "sites": [["Cs", "4d", 0, 0.1687, 0], ["Rb", "4e", 0.5, 0.1683, 0.2827], ["Cd", "4c", 0.2493, 0, 0.6364], ["Ge", "2a", 0, 0, 0.3972], ["Ge", "2b", 0.5, 0, 0.8754]], "relaxed_in": "r²SCAN", "starting_structure": "a calculated one from the Open Quantum Materials Database"}, "values": {"filled_shells": {"Cs 5p": {"electrons_per_atom": 6.0, "centre_eV": -10.16, "lower_mark_eV": -10.5, "upper_mark_eV": -9.7}, "Rb 4p": {"electrons_per_atom": 6.0, "centre_eV": -12.94, "lower_mark_eV": -13.0, "upper_mark_eV": -12.7}, "Cd 4d": {"electrons_per_atom": 10.0, "centre_eV": -8.83, "lower_mark_eV": -9.3, "upper_mark_eV": -8.5}, "Ge 4s": {"electrons_per_atom": 1.8, "centre_eV": -7.32, "lower_mark_eV": -9.6, "upper_mark_eV": -4.1}, "Ge 4p": {"electrons_per_atom": 4.0, "centre_eV": -1.07, "lower_mark_eV": -3.4, "upper_mark_eV": -0.2}}, "shares_within_0.3_eV_of_the_valence_band_top_percent": {"Ge 4p": 78, "Cd 4d": 1, "the rest": 21}, "shares_within_0.3_eV_of_the_conduction_band_bottom_percent": {"Ge 4p": 19, "Ge 4s": 2, "the rest": 79}, "shares_of_the_highest_filled_state_percent": {"Ge 4p": 80, "Cd 4d": 1, "the rest": 19}, "shares_of_the_lowest_empty_state_percent": {"Ge 4p": 15, "Ge 4s": 5, "the rest": 80}}, "ground_state": {"method": "r²SCAN", "program": "our DFT code", "energy_above_hull_meV_per_atom": 7, "magnetic_order": "none"}, "notes_on_the_results": {"notes": ["The highest energy at which Cs 5p holds most of the states is −9.71 eV, with no empty range between that and the next filled states. The highest energy at which Rb 4p holds most of the states is −12.71 eV, and the next band begins 2.15 eV above that.", "The rest of the states lies in shells that aren't named, such as most elements' outer s, or in no orbital, as between the atoms. At the conduction-band bottom it is so large that the named shells are a poor description. Most metals' empty p shells aren't projected on, so their neighbours' counts and shares take in part of that weight.", "The remaining notes are on the crystal's structure and ground state.", "In r²SCAN, a gap as narrow as this crystal's is often half the real one, or less."]}, "run_times": {"this_property": ["Our DFT code, r²SCAN single point with density of states (8 atoms, 5×5×5 k-mesh, 576-point k-mesh for the density of states): 45 s on 16 vCPUs (Intel Xeon)."]}}